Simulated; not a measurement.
{"formula": "MgZn", "space_group": "Cmcm", "property": "electric field gradients and quadrupole couplings", "method": {"name": "r²SCAN", "program": "dft", "known_error": "In our tests on 74 crystals, 83 quadrupole couplings of various elements lay typically 10% from the measured ones, and within 25% four times in five, though small ones can be far off."}, "notes": ["The gradients are for atoms at rest. Vzz is the tensor's principal value of largest size. A coupling is the size of eQVzz/h, for the isotope's tabulated quadrupole moment Q (Stone, IAEA, INDC(NDS)-0833, 2021)."], "caution": "Some of these results are doubtful; see the notes after them.", "structure": {"cell": {"a": 3.152, "b": 10.401, "c": 4.328}, "sites": [["Mg", "4c", 0, 0.1628, 0.25], ["Zn", "4c", 0, 0.4337, 0.25]], "relaxed_in": "r²SCAN", "starting_structure": "a guess, made by putting other elements into another crystal's structure, and relaxing or resizing it with learned potentials"}, "values": {"sites": {"Mg": {"Vzz_1e21_V_per_m2": -0.2, "asymmetry": 0.16, "isotope": "25Mg", "quadrupole_coupling_size_MHz": 0.964, "highest_NQR_line_MHz": 0.288}, "Zn": {"Vzz_1e21_V_per_m2": 4.83, "asymmetry": 0.44, "Vzz_axis": "along a", "isotope": "67Zn", "quadrupole_coupling_size_MHz": 14.3, "highest_NQR_line_MHz": 4.13}}}, "ground_state": {"method": "r²SCAN", "program": "dft", "energy_above_hull_meV_per_atom": 26, "magnetic_order": "none"}, "notes_on_the_results": {"notes": ["At Mg, a coarser mesh of k-points may change the gradient by up to a quarter, or by 0.04 × 10²¹ V/m² where it is small.", "The remaining notes are on the crystal's structure and ground state.", "Another structure of this formula, one built by analogy with a form of MgCo, in space group Fd-3m, lies 23 meV per atom below the crystal."]}, "run_times": {"this_property": ["r²SCAN single point with electric field gradients, 2 runs (4 atoms): 13 s (5,832 k-points) and 19 s (14,592 k-points) on 16 vCPUs (AMD EPYC)."]}}